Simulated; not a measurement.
{"formula": "ZrOTe", "space_group": "P4/nmm", "property": "Seebeck coefficient against doping and temperature", "of": {"carriers": "holes"}, "method": {"name": "Boltzmann equation at a constant relaxation time, on r²SCAN's bands with spin–orbit coupling and without rVV10", "program": "The DFT code and BoltzTraP2 26.3.1", "known_error": "In our tests on 18 doped crystals with gaps under 1 eV in r²SCAN, it missed 76 measured coefficients by 24 μV/K in the median, and nine in ten by under 100. Our checks add no k-points between the lines that a note describes, so a value can occasionally be off by several times what they show, above all where many bands cross near an edge, as in a supercell."}, "notes": ["The undoped values hang on the gap, and the coefficient above all on the assumption that electrons and holes have the same relaxation time. At 300 K they hold only for a perfect crystal, since a real one's defects can outnumber so few carriers.", "Each mass is that of one parabolic band with as many holes and the same conductivity or Seebeck coefficient. Those are of the holes alone, and count the undoped crystal's own among them.", "The values without an axis are for grains of all orientations side by side.", "While one sign of carrier conducts, the coefficient depends on how the relaxation time changes with energy, and not on its length. The second set of values has scattering in proportion to the density of states, which in doped crystals missed measurements by more, nearly always falling short, and sometimes had the wrong sign.", "Doping only moves the Fermi level in the static crystal's bands, which is crude at 10²¹ per cm³. Phonon drag and polarons are left out, and whether the crystal can be so doped or so heated isn't calculated.", "The remaining notes are on the crystal's structure and ground state.", "With spin–orbit coupling a gap in r²SCAN+rVV10 is usually too narrow, so it needn't be nearer the real one than the gap without."], "caution": "Some of these results are doubtful; see the notes after them.", "values": {"net_doping_per_cm3": [1e+18, 1e+19, 1e+20, 1e+21], "seebeck_coefficient_microvolt_per_K": {"300 K": [422, 234, 119, 52], "600 K": [521, 383, 219, 97], "900 K": [247, 378, 286, 134]}, "seebeck_coefficient_with_scattering_by_density_of_states_microvolt_per_K": {"300 K": [353, 164, 29, 21], "600 K": [446, 263, 101, 45], "900 K": [349, 316, 165, 68]}, "seebeck_coefficient_by_axis_microvolt_per_K": {"a": {"300 K": [420, 232, 117, 53], "600 K": [523, 382, 220, 101], "900 K": [255, 383, 289, 138]}, "c": {"300 K": [439, 253, 130, 43], "600 K": [510, 392, 218, 71], "900 K": [188, 347, 267, 96]}}, "conductivity_over_relaxation_time_1e18_per_ohm_m_s": {"300 K": [0.06, 0.58, 5.0, 46], "600 K": [0.058, 0.51, 4.8, 45], "900 K": [0.37, 0.63, 4.7, 43]}, "conductivity_over_relaxation_time_by_axis_1e18_per_ohm_m_s": {"a": {"300 K": [0.08, 0.78, 6.5, 60], "600 K": [0.077, 0.68, 6.4, 59], "900 K": [0.49, 0.83, 6.2, 58]}, "c": {"300 K": [0.018, 0.18, 1.9, 16], "600 K": [0.021, 0.18, 1.8, 15], "900 K": [0.14, 0.22, 1.6, 13]}}, "undoped_seebeck_coefficient_microvolt_per_K": {"300 K": 436, "600 K": 256, "900 K": 215}, "undoped_seebeck_coefficient_with_scattering_by_density_of_states_microvolt_per_K": {"300 K": 1013, "600 K": 509, "900 K": 350}, "undoped_seebeck_coefficient_by_axis_microvolt_per_K": {"a": {"300 K": 490, "600 K": 273, "900 K": 224}, "c": {"300 K": 70, "600 K": 145, "900 K": 154}}, "undoped_conductivity_over_relaxation_time_1e18_per_ohm_m_s": {"300 K": 1.8e-05, "600 K": 0.023, "900 K": 0.36}, "undoped_conductivity_over_relaxation_time_by_axis_1e18_per_ohm_m_s": {"a": {"300 K": 2.3e-05, "600 K": 0.03, "900 K": 0.47}, "c": {"300 K": 6.8e-06, "600 K": 0.0092, "900 K": 0.13}}, "undoped_carriers_of_each_sign_per_cm3": {"300 K": 210000000000000.0, "600 K": 3.2e+17, "900 K": 5.5e+18}, "fermi_level_below_the_valence_band_top_eV": {"300 K": [-0.06, 0.01, 0.11, 0.31], "600 K": [-0.19, -0.07, 0.07, 0.3], "900 K": [-0.22, -0.16, 0.01, 0.27]}, "conductivity_mass_in_electron_masses": {"300 K": [0.47, 0.49, 0.57, 0.62], "600 K": [0.55, 0.55, 0.58, 0.63], "900 K": [0.59, 0.59, 0.61, 0.65]}, "seebeck_mass_in_electron_masses": {"300 K": [0.57, 0.6, 0.96, 1.7], "600 K": [0.96, 0.99, 1.2, 1.7], "900 K": [1.3, 1.3, 1.4, 1.7]}, "highest_power_factor_over_relaxation_time_1e10_W_per_m_K2_s": {"300 K": 12, "600 K": 42, "900 K": 77}, "doping_at_that_power_factor_per_cm3": {"300 K": 5e+20, "600 K": 1e+21, "900 K": 1e+21}, "seebeck_coefficient_at_that_power_factor_microvolt_per_K": {"300 K": 75, "600 K": 99, "900 K": 134}, "with_a_coefficient_of_at_least_100_microvolt_per_K": {"highest_power_factor_over_relaxation_time_1e10_W_per_m_K2_s": {"300 K": 11, "600 K": 42}, "doping_at_that_power_factor_per_cm3": {"300 K": 2e+20, "600 K": 9e+20}, "seebeck_coefficient_at_that_power_factor_microvolt_per_K": {"300 K": 100, "600 K": 101}}, "gap_of_these_bands_eV": 0.63}, "structure": {"origin_choice": 2, "cell": {"a": 3.646, "c": 8.987}, "sites": [["Zr", "2c", 0.25, 0.25, 0.1334], ["O", "2a", 0.75, 0.25, 0], ["Te", "2c", 0.25, 0.25, 0.6818]], "relaxed_in": "r²SCAN+rVV10", "starting_structure": "a calculated one from the Alexandria database"}, "ground_state": {"method": "r²SCAN+rVV10", "program": "dft", "energy_above_hull_meV_per_atom": 21, "magnetic_order": "none"}, "notes_on_the_results": {"notes": ["The undoped crystal's own electrons and holes change the coefficient by 10 μV/K or more up to 10¹⁸ per cm³ at 600 K and up to 10¹⁹ at 900 K, and the second set's often at heavier doping and lower temperature too. Those values hang on the gap, and on giving electrons and holes the same relaxation time. r²SCAN usually makes a gap too narrow. HSE06 gives these bands a gap of 1.04 eV.", "The bands have a gap of 0.63 eV, against a gap of 0.86 eV without spin–orbit coupling.", "Within 0.3 eV of their top, the valence bands have maxima at Γ (one valley), at Z (one valley, 0.28 eV lower) and at Γ (one valley, 0.29 eV lower). Valleys with a barrier of under 15 meV between them count as one. Where two bands cross, the interpolation can make the crossing look like a valley.", "The sums count the calculated bands' states within 1.2 eV of the band edges, with BoltzTraP2's limit on the Fermi function's argument (fd._FD_XMAX) set to 60. For the second set, our script finds the mean squared velocity at each energy in bins of 0.005 meV, on up to eight randomly shifted k-meshes.", "BoltzTraP2 interpolated the bands from 534 k-points that symmetry leaves distinct, and misses further points near the edges by about 1 meV. The crystal's lattice planes lie up to 9.0 Å apart, so each k-point near a band edge was put on a line of 12 across the zone, at right angles to those planes. As a check, the sums were repeated with lines of half as many, and with a Fourier series that is smoother from one line to the next, each time with other random shifts. That changes the given tables of Seebeck coefficients and conductivities by 3% or less, with a coefficient's size taken as at least 86 μV/K and at most 500.", "The highest power factor is sought among the dopings of 10¹⁷ to 10²¹ per cm³ that give the coefficient the carriers' own sign, and leave the Fermi level within 0.5 eV of the gap. At 900 K it is still rising at one of those limits. At 300 and 600 K its coefficient is under 100 μV/K in size, so the carriers' own conduction of heat would leave a poor thermoelectric.", "The remaining notes are on the crystal's structure and ground state.", "At its size, the gap in r²SCAN+rVV10 is typically 20 to 40% too narrow, by our tests, and can be under half the real one."]}, "run_times": {"this_property": ["r²SCAN single point, 2 runs (6 atoms): 6 s (100 k-points) and 6 s (294 k-points) on 4 vCPUs (AMD EPYC).", "r²SCAN single point with band energies, 2 runs (6 atoms, 196 k-points): 7 s (bands at 17 k-points) and 11 s (bands at 123 k-points) on 4 vCPUs (AMD EPYC).", "r²SCAN+SOC single point with band energies, 3 runs (6 atoms, 144 k-points): from 6 s (bands at 40 k-points) to 17 s (bands at 152 k-points) on 16 vCPUs (Intel Xeon), summing to 33 s.", "r²SCAN+SOC single point with band energies, 2 runs (6 atoms, 144 k-points): 31 s (bands at 163 k-points) and 93 s (bands at 164 k-points) on 4 vCPUs (Intel Xeon).", "BoltzTraP2, band interpolation and Boltzmann transport, 3 runs (6 atoms, 9 bands): from 11 s (534 irreducible k-points) to 13 s (340 irreducible k-points) on 4 vCPUs (AMD EPYC), summing to 36 s.", "BoltzTraP2, band interpolation and search for valleys (6 atoms, 9 bands, 213 irreducible k-points): 2 s on 4 vCPUs (Intel Xeon).", "Together these used 22 vCPU-minutes."]}}